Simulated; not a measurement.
{"formula": "La2Y2Si2O", "space_group": "I4/mmm", "property": "optical response and colour of a metal", "method": {"name": "r²SCAN", "program": "dft", "known_error": "In our tests on 21 metals, its reflectance near 633 nm missed the measured one by 4 percentage points in the median, but by 19 to 28 in copper, TiN and AuAl₂, and in an earlier test by 38 in VN."}, "notes": ["The spectrum is that of independent particles, without local fields or spin–orbit coupling. The free electrons' damping isn't calculated, but taken as 0.1 eV. The transitions between bands are smeared by 0.1 eV, and their lifetimes, which would smooth peaks and dips, are left out.", "A reflectance is a flat surface's at normal incidence, and the colour is that of its mirror reflection in daylight. They and ε are means over polarisations. The film is free-standing and has that mean ε, and the sunlight is AM1.5G. The sphere is far smaller than the wavelength, and a value for a range is a mean over photon energy.", "These are the figures of the magnetic order that is given, and can change much with that order. The plasma energy and colour can be far off if the moments are false. r²SCAN misplaces the f levels of La, so the transitions from or to them are unreliable.", "The lowest plasmon is taken as the first energy at which ε₁ rises through zero with an ε₂ under 2, or under 5 if that zero is sharp. The strongest peak of energy loss can lie far higher. Over 8 eV ε₁ often grazes zero, so the plasmon can be many eV wide, and another zero could have counted. Its energy hasn't been tested against measurement.", "The remaining notes are on the crystal's structure and ground state.", "r²SCAN can give a metal moments that are too large, or that the real one lacks, and can choose the wrong order."], "values": {"unscreened_plasma_energy_of_free_electrons_eV": 2.44, "least_unscreened_plasma_energy_over_polarisations_eV": 1.86, "polarisation_of_plasmon_and_onset": "across c", "lowest_plasmon_eV": 9.45, "interband_onset_eV": null, "reflectance_percent": {"450 nm": 40, "550 nm": 41, "633 nm": 45, "650 nm": 45}, "permittivity_at_633_nm": {"ε1": 3.5, "ε2": 15}, "interband_ε2": {"0.5 eV": 28, "0.75 eV": 18, "1 eV": 16, "1.25 eV": 14, "1.5 eV": 16, "2 eV": 14, "3 eV": 11, "5 eV": 7.2}, "colour_CIELAB": {"L*": 71, "a*": 3, "b*": 2, "C*": 3}, "sunlight_absorbed_by_an_opaque_piece_percent": 55, "daylight_through_a_10_nm_film_percent": 35, "width_of_hyperbolic_range_eV": 0.0, "absorption_of_a_small_sphere_in_water_um2_per_um3": {"400 to 700 nm": 17, "700 to 1350 nm": 6.3}, "mean_interband_ε2_from_800_to_2500_nm": 18}, "structure": {"cell": {"a": 4.542, "c": 16.468}, "sites": [["La", "4e", 0, 0, 0.1777], ["Y", "4c", 0, 0.5, 0], ["Si", "4e", 0, 0, 0.3737], ["O", "2a", 0, 0, 0]], "relaxed_in": "r²SCAN", "starting_structure": "a guess, made by putting other elements into another crystal's structure, and relaxing or resizing it with learned potentials"}, "ground_state": {"method": "r²SCAN", "program": "dft", "energy_above_hull_meV_per_atom": 0, "magnetic_order": "ferromagnetic"}, "notes_on_the_results": {"notes": ["The free electrons' plasma energy is 2.44 eV (2.7 across c and 1.9 along c). The plasmon is given for light polarised across c, where the crystal conducts best. That polarisation's ε₁ first rises through zero at 0.85 eV, but with an ε₂ of 15 that is too damped to count as a plasmon. The lowest zero that is sharp, or has little loss, is the plasmon at 9.45 eV.", "For light polarised across c, the ε₂ of the transitions between bands is already over 1 at 0.3 eV, the lowest energy that is looked at, so no onset is given. A clear window, in which it stays under 1 just above the plasmon, is looked for only where the plasmon lies under 5 eV.", "At 633 nm, depending on the polarisation, it reflects 47% across c and 41% along c, a contrast of 6 points.", "The absorption of a small sphere of it in water has no strong, clear peak between 0.5 and 5 eV, but rises to 61 μm² per μm³ by 5 eV. The sphere's plasmon needs ε₁ near −3.5 and a small ε₂.", "From 5.02 eV to 5.64 eV, ε₁ is negative for one polarisation and positive for another, and that is the widest of several such stretches. But to count as hyperbolic it has to be larger in size than ε₂ in both, and no such range is 0.05 eV wide. Within that stretch it comes nearest at 5.38 eV, where ε is −1.3 + 6.8i across c and 1.3 + 6.9i along c."]}, "run_times": {"this_property": ["r²SCAN single point with independent-particle optics (7 atoms, 512 k-points, 113 bands, k·p interpolation between the k-points, spin-polarised): 1.9 min on 4 vCPUs (AMD EPYC)."]}}